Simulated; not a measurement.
{"formula": "AgFe2Br6Cl2", "space_group": "P-1", "property": "refractive index and optical absorption", "method": {"name": "r²SCAN+U+rVV10 by independent particles, moved to HSE06's gap, without excitons, local fields, phonons or spin–orbit coupling", "program": "dft", "known_error": "We have no test on magnets, and in our tests on 54 other crystals with direct gaps over 1.2 eV, it missed the refractive index measured below the gap by 3% on average."}, "notes": ["HSE06 can hold up moments and open a false gap in a compound that is really a metal, as many with one d electron or a mixed valence are.", "The onsets share the error of HSE06's gap. In our tests on 44 magnetic insulators of 3d metals, HSE06 missed the measured gap, mostly an edge of absorption, by 0.7 eV on average, and was usually too wide.", "The remaining notes are on the crystal's structure and ground state.", "In our tests on five chlorides and bromides, the gap in r²SCAN with a U was up to 1.5 eV too narrow.", "r²SCAN+U+rVV10 can choose the wrong magnetic order, or give one to a crystal that really has none."], "caution": "Some of these results are doubtful; see the notes after them.", "structure": {"cell": {"a": 6.473, "b": 6.572, "c": 9.179, "alpha": 92.19, "beta": 92.48, "gamma": 117.09}, "sites": [["Ag", "1a", 0, 0, 0], ["Fe", "2i", 0.3404, 0.677, 0.7361], ["Br", "2i", 0.0054, 0.3246, 0.1776], ["Br", "2i", 0.3247, 0.9795, 0.1699], ["Br", "2i", 0.3428, 0.3451, 0.8146], ["Cl", "2i", 0.326, 0.6843, 0.5028]], "relaxed_in": "r²SCAN+U+rVV10 (U = 2.5 eV on Fe)", "starting_structure": "a calculated one from the Alexandria database"}, "values": {"refractive_index_at_long_wavelengths": 2.32, "electronic_permittivity": 5.4, "refractive_index_at_589_nm": 2.18, "refractive_index_at_589_nm_by_polarisation": {"at 25° from a": 2.04, "at 15° from b": 2.17, "at 29° from c": 2.32}, "birefringence_at_long_wavelengths": 0.444, "birefringence_at_589_nm": 0.284, "abbe_number": null, "onset_of_direct_absorption_at_1_per_μm_eV": 1.11, "onset_above_band_gap_eV": 0.05, "onset_of_direct_absorption_at_10_per_μm_eV": 1.36, "direct_absorption_at_589_nm_per_μm": 7.3, "efficiency_of_an_ideal_solar_cell_0.5_μm_thick_by_direct_absorption_percent": 31.2}, "ground_state": {"method": "r²SCAN+U+rVV10", "program": "dft", "energy_above_hull_meV_per_atom": 85, "magnetic_order": "antiferromagnetic", "kind_of_order_is_decided_in_this_method": false}, "notes_on_the_results": {"notes": ["Every transition is moved up by 0.62 eV, which makes the least direct gap 1.10 eV, as in HSE06. The band gap in HSE06 is 1.06 eV, and without phonons nothing is absorbed between the two.", "The transition across r²SCAN+U+rVV10's least direct gap is forbidden or nearly so: its Kane energy 2|p|²/m is under 0.01 eV. No transition at that point up to 3.0 eV higher has a mean Kane energy of 1 eV.", "Some polarisation reaches 1 per μm at 1.10 eV, and at 1.20 eV all of them do, a spread of 0.10 eV. The first polarisation lies at 19° from a and the last at 49° from c, 85° apart.", "Up to 8 eV, the mean ε₂, smoothed by 0.1 eV, has peaks of 3.4 at 1.4 eV, 3.9 at 2.9 eV and 1.5 at 6.5 eV.", "Light of 589 nm lies above the direct gap, so the index there is the real part of a complex one, which we haven't tested and which can change fast with the wavelength. The mean index rises by 0.2738 from 656 to 486 nm, for an Abbe number of 4.3, which doesn't count, since the crystal absorbs at or near those wavelengths.", "Sunlight (AM1.5G) offers 45.1 mA/cm² above the band gap of 1.06 eV, of which a film 500 nm thick on a mirror, with no reflection at its front, absorbs 43.9. With only the radiative loss of a perfect absorber with that gap, a film's efficiency would be 31.2%. That is as uncertain as the absorption near the edge.", "The shift exceeds the gap that it corrects, so the strength of the absorption near the edge is uncertain. Where that absorption is strong, the index is uncertain too, even at long wavelengths. In a magnet one shift for all transitions is crude, and those within an ion's own shell, which colour many such crystals, are missing. Local fields would lower the index and the absorption most for light polarised perpendicular to its layers. In our tests on four layered semiconductors, that index less the one within the layers was 0.2 to 0.6 too high, so a large birefringence may be half the real one, and a small one many times too small or of the wrong sign.", "The remaining notes are on the crystal's structure and ground state.", "The crystal's relaxation began in space group P-3 with 11 atoms in the primitive cell, and didn't keep that symmetry.", "Against the structure on which the magnetic orders were first compared, the lowest one's relaxation strains the crystal by up to 6.1% and shifts atoms by up to 0.15 Å."]}, "run_times": {"this_property": ["HSE06 single point with band energies (22 atoms, 12 k-points, bands at 5 k-points, spin-polarised): 42 s on 32 vCPUs (AMD EPYC).", "r²SCAN+U+rVV10 single point with independent-particle optics (22 atoms, 144 k-points, 247 bands, k·p interpolation between the k-points, spin-polarised): 3.9 min on 16 vCPUs (AMD EPYC).", "r²SCAN+U+rVV10 single point with independent-particle optics (22 atoms, 144 k-points, 1 k-point for the optics, 49 empty bands, spin-polarised): 3.2 min on 16 vCPUs (AMD EPYC).", "Together these used 2.3 vCPU-hours."]}}